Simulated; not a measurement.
{"formula": "Co2Ni3", "space_group": "C2/m", "property": "Bader charges", "method": {"name": "r²SCAN, with Bader's analysis of the density", "program": "our DFT code", "known_error": "In our tests on over 100 crystals, our DFT code's and VASP's mean charges of an element differed by 0.01 e in the median, and by about 0.3 e at most, in perchlorates, where our DFT code's match a calculation with all the electrons."}, "notes": ["A Bader charge is not an oxidation state: in a salt it's usually smaller, and in an alloy it also counts how the atoms share the space.", "Our own script averages the atoms' charges, and gives any maximum of the density on a bond between two like atoms of a non-metal or metalloid to those atoms.", "Electrons between the atoms, as in an electride, count as an atom's unless the density has a maximum there.", "The remaining notes are on the crystal's structure and ground state.", "r²SCAN puts the magnetic metals Cr, Fe and Co too low in energy beside many of their compounds, so one that has been made can seem unstable, most of all where that element is among its competing phases.", "r²SCAN can give a metal moments that are too large, or that the real one lacks, and can choose the wrong order."], "caution": "The crystal's structure or ground state is in some doubt; see the notes after the results.", "values": {"mean_charges_e": {"Co": 0.11, "Ni": -0.07}, "mean_basin_volumes_Å3": {"Co": 10.6, "Ni": 10.9}}, "structure": {"cell": {"a": 12.399, "b": 2.424, "c": 7.608, "beta": 109.54}, "sites": [["Co", "4i", 0.1929, 0, 0.3607], ["Co", "4i", 0.2902, 0, 0.1424], ["Ni", "4i", 0.0193, 0, 0.7634], ["Ni", "4i", 0.3983, 0, 0.9281], ["Ni", "4i", 0.4023, 0, 0.4623]], "relaxed_in": "r²SCAN", "starting_structure": "a calculated one from the Alexandria database"}, "ground_state": {"method": "r²SCAN", "program": "our DFT code", "energy_above_hull_meV_per_atom": 110, "magnetic_order": "ferromagnetic"}, "notes_on_the_results": {"notes": ["The remaining notes are on the crystal's structure and ground state.", "Another structure of this formula, one from Alexandria in space group I4/mmm, lies 102 meV per atom below the crystal."]}, "run_times": {"this_property": ["Our DFT code, r²SCAN single point with Bader charges (10 atoms, 875 k-points, spin-polarised): 97 s on 16 vCPUs (Intel Xeon)."]}}